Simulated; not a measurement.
{"formula": "BaGa2SiSe6", "space_group": "P1", "property": "spin–orbit splittings at the band edges", "method": {"name": "r²SCAN with spin–orbit coupling", "program": "dft", "known_error": "In our tests on 11 semiconductors with no atom heavier than tellurium, r²SCAN's split-off energies were typically 5% under the measured ones (in Carrier and Wei, arXiv:cond-mat/0403409), while its gaps are usually too narrow, and its spin splittings have had only one test against measurement (Sakano et al., arXiv:1205.3005)."}, "notes": ["The bands, and so the gap, were made self-consistent with spin–orbit coupling, with no atom moved.", "Coordinates of k are in the reciprocal axes of the conventional cell.", "The remaining notes are on the crystal's structure and ground state.", "The gap in r²SCAN+rVV10 is typically 20 to 30% too narrow, by our tests."], "structure": {"cell": {"a": 6.411, "b": 6.518, "c": 6.644, "alpha": 98.99, "beta": 103.7, "gamma": 98.1}, "sites": [["Ba", "1a", 0, 0, 0], ["Ga", "1a", 0.5352, 0.395, 0.8318], ["Ga", "1a", 0.7988, 0.5354, 0.423], ["Si", "1a", 0.3809, 0.8255, 0.5637], ["Se", "1a", 0.1252, 0.5983, 0.2958], ["Se", "1a", 0.244, 0.131, 0.5821], ["Se", "1a", 0.4367, 0.7412, 0.8892], ["Se", "1a", 0.5724, 0.2576, 0.1487], ["Se", "1a", 0.6999, 0.8804, 0.4719], ["Se", "1a", 0.8844, 0.4487, 0.7651]], "relaxed_in": "r²SCAN+rVV10", "starting_structure": "a calculated one from the Materials Project"}, "values": {"r²SCAN_gap_without_the_coupling_eV": 2.58, "r²SCAN_gap_with_the_coupling_eV": 2.52, "valence_top_at": "near k = (0.02, 0, −0.02)", "conduction_bottom_at": "zone-boundary point k = (0, 0.5, −0.5)", "valence_spin_splitting_meV": 4, "valence_spin_splitting_coefficient_α_eV_Å": 0.11, "conduction_spin_splitting_meV": 0, "conduction_spin_splitting_coefficient_α_eV_Å": 0.1}, "measured": ["Measured on BaGa2SiSe6 (trigonal, R3): band gap 2.88 eV.", "Measured on BaGa2SiSe6 (alloy, R3): band gap 2.88 eV."], "ground_state": {"method": "r²SCAN+rVV10", "program": "dft", "energy_above_hull_meV_per_atom": 0, "magnetic_order": "none"}, "notes_on_the_results": {"notes": ["Without the coupling, neither edge is a threefold level that lies clear of the other bands, so no split-off energy is given.", "Spins at the valence edge: the band's two branches lie 4.4 meV apart. The edge lies 0.025 Å⁻¹ from Γ, where time reversal makes them meet, and under 1 meV higher than the band there. Near Γ they part by 2αk, with a linear coefficient α of 0.11 eV Å roughly along [3 −2 2], 0.09 roughly along [3 2 −2], and under 0.05 at right angles to both. The spins circle round the point at right angles to k, in Rashba's pattern. Their component along any one axis makes up at most 57% of their squared length, with each direction of k weighted by its splitting squared. Rashba's pattern makes up 91% of the spins' squared length, with the same weights.", "Spins at the conduction edge: the band's two branches lie within 1 meV of each other. Near the zone-boundary point k = (0, 0.5, −0.5) they part by 2αk, with a linear coefficient α of 0.10 eV Å roughly along [2 3 2], under 0.05 roughly along [1 0 −1], and next to nothing at right angles to both. The spins keep mostly to one axis, roughly along [2 1 −3]. Their component along it makes up 90% of their squared length, with each direction of k weighted by its splitting squared. Rashba's pattern makes up 59% of the spins' squared length, with the same weights."]}, "run_times": {"this_property": ["r²SCAN single point (10 atoms, 48 k-points): 19 s on 4 vCPUs (AMD EPYC).", "r²SCAN single point (10 atoms, 168 k-points): 15 s on 16 vCPUs (AMD EPYC).", "r²SCAN single point with band energies, 2 runs (10 atoms, 48 k-points): 12 s (bands at 60 k-points) and 18 s (bands at 155 k-points) on 16 vCPUs (AMD EPYC).", "r²SCAN single point with band energies (10 atoms, 48 k-points, bands at 30 k-points): 27 s on 4 vCPUs (AMD EPYC).", "r²SCAN+SOC single point with band energies (10 atoms, 48 k-points, with a search for the band edges over many further k-points): 75 s on 16 vCPUs (AMD EPYC).", "Together these used 35 vCPU-minutes."]}}